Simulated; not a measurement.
{"formula": "Y2IrAu", "space_group": "P4/mmm", "property": "Bader charges", "method": {"name": "r²SCAN, with Bader's analysis of the density", "program": "our DFT code", "known_error": "In our tests on over 100 crystals, our DFT code's and VASP's mean charges of an element differed by 0.01 e in the median, and by about 0.3 e at most, in perchlorates, where our DFT code's match a calculation with all the electrons."}, "notes": ["A Bader charge is not an oxidation state: in a salt it's usually smaller, and in an alloy it also counts how the atoms share the space.", "Our own script averages the atoms' charges, and gives any maximum of the density on a bond between two like atoms of a non-metal or metalloid to those atoms.", "Electrons between the atoms, as in an electride, count as an atom's unless the density has a maximum there.", "The values leave out spin–orbit coupling."], "caution": "The crystal's structure or ground state is in some doubt; see the notes after the results.", "structure": {"cell": {"a": 3.472, "c": 7.135}, "sites": [["Y", "2g", 0, 0, 0.2347], ["Ir", "1c", 0.5, 0.5, 0], ["Au", "1d", 0.5, 0.5, 0.5]], "relaxed_in": "r²SCAN", "starting_structure": "a calculated one from the Alexandria database"}, "values": {"mean_charges_e": {"Y": 1.71, "Ir": -1.93, "Au": -1.5}, "mean_basin_volumes_Å3": {"Y": 14.6, "Ir": 28.1, "Au": 28.7}}, "ground_state": {"method": "r²SCAN", "program": "our DFT code", "energy_above_hull_meV_per_atom": 13, "magnetic_order": "none"}, "notes_on_the_results": {"notes": ["The remaining notes are on the crystal's structure and ground state.", "Learned potentials relaxed some other structures of this formula and put them higher, and DFT didn't calculate them, so one may still be lower."]}, "run_times": {"this_property": ["Our DFT code, r²SCAN single point with Bader charges (4 atoms, 2,352 k-points): 23 s on 4 vCPUs (Intel Xeon)."]}}